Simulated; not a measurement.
{"formula": "Mg8Rh2Ag", "space_group": "Cmmm", "property": "Bader charges", "method": {"name": "r²SCAN, with Bader's analysis of the density", "program": "our DFT code", "known_error": "In our tests on over 100 crystals, our DFT code's and VASP's mean charges of an element differed by 0.01 e in the median, and by about 0.3 e at most, in perchlorates, where our DFT code's match a calculation with all the electrons."}, "notes": ["A Bader charge is not an oxidation state: in a salt it's usually smaller, and in an alloy it also counts how the atoms share the space.", "Our own script averages the atoms' charges, and gives any maximum of the density on a bond between two like atoms of a non-metal or metalloid to those atoms.", "Electrons between the atoms, as in an electride, count as an atom's unless the density has a maximum there."], "structure": {"cell": {"a": 8.401, "b": 11.015, "c": 4.483}, "sites": [["Mg", "4g", 0.3366, 0, 0], ["Mg", "4i", 0, 0.2583, 0], ["Mg", "8q", 0.1754, 0.1356, 0.5], ["Rh", "4j", 0, 0.3797, 0.5], ["Ag", "2a", 0, 0, 0]], "relaxed_in": "r²SCAN", "starting_structure": "a calculated one from the Alexandria database"}, "values": {"mean_charges_e": {"Mg": 1.42, "Rh": -3.94, "Ag": -3.52}, "mean_basin_volumes_Å3": {"Mg": 7.7, "Rh": 48.1, "Ag": 49.6}}, "ground_state": {"method": "r²SCAN", "program": "our DFT code", "energy_above_hull_meV_per_atom": 67, "magnetic_order": "none"}, "run_times": {"this_property": ["Our DFT code, r²SCAN single point with Bader charges (11 atoms, 432 k-points): 70 s on 4 vCPUs (Intel Xeon)."]}}